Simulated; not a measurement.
{"material": "amorphous SiO₂/largely crystalline HfO₂ with an oxide layer of 50% Ge and 50% Pm", "family": "dipole layers between amorphous silica and largely crystalline hafnia", "design": {"dopant": "Pm", "codopant": "Ge", "share": 50}, "added_cations_1e14_per_cm2": {"Ge": 3.63, "Pm": 3.63}, "method": "Learned potentials made this structure. NEP89 quenched the two films, and PET-MAD relaxed them, and then, with every mass set to 25 u, melted the middle of the stack at 5000 K, held it at 3200 K for 4.5 ps, cooled it to 1400 K in 9 ps and then to 100 K, and relaxed it. r²SCAN in our DFT code at 500 eV (PAW, Γ point, dipole correction) then relaxed it for up to 12 steps, towards 0.12 eV/Å. Atoms tagged 0 stayed where the potentials put them, and those tagged 2 moved as one body. The undoped stacks' and crystalline oxides' values were calculated beforehand in our DFT code, with the same PAW files. A threshold shift is the vacuum step of a blank, which is the same stack with a layer of HfO₂, less this stack's. The learned potential is poor for open 4f shells, so it melted La in place of Pm, and only the DFT relaxation tells the two apart. There Pm is trivalent, with its 4f electrons held in the core, so their levels are left out of the gap.", "check_against_measurements": "This method missed its check: for six elements, differences between mean shifts were 0.32 V off, where 0.25 was allowed and predicting no change gives 0.44. That supports a large change's direction, and not its size. The other quantities are unchecked. No measured shift was compared for Ge. No measured shift was compared for Pm.", "limits": "There is no silicon channel, gate metal or fixed charge, and the layer was put at the interface by hand. The potentials have no explicit long-range electrostatics. PET-MAD's energies favour large dipoles more than r²SCAN's do, so it probably exaggerates differences between layers. The slab's free faces can set its gap. The melt's height is fixed by an assumed volume for each oxide, which the added thickness mostly repeats.", "note": "This is one small glass. Its step scatters from glass to glass by 0.6 to 1.2 V, depending on the layer, so only the mean of many is a prediction. A state's shares are as our DFT code divides it among the atoms, and another division would give other shares.", "caution": "Some of these results are doubtful; see the notes after them.", "zero_of_the_shifts": "The blank only adds HfO₂ to HfO₂, which should shift nothing, yet its vacuum step lies 0.26 ± 0.05 V from that of the stack with no layer, for an unknown cause. So the zero of these shifts is unsure by about that much, and those from the blank were mostly more negative than the measured ones. This layer's mean shift is negative from the blank and positive from the stack with no layer, so the calculation doesn't show which way it moves a threshold.", "threshold_shift_of_all_cells_V": {"mean": -0.233, "standard_error": 0.072, "cells": 126, "mean_from_the_stack_with_no_layer": 0.036}, "r2SCAN": {"vacuum_step_hafnia_less_silica_eV": 0.047, "slab_gap_eV": 3.399, "highest_filled_state_shares": {"Si": 0.0, "O": 0.95, "Hf": 0.05, "Ge": 0.0, "Pm": 0.0}, "lowest_empty_state_shares": {"Si": 0.02, "O": 0.58, "Hf": 0.1, "Ge": 0.24, "Pm": 0.05}, "threshold_shift_V": -1.295, "largest_force_left_eV_per_angstrom": 0.095, "dopants": {"Ge": {"effective_coordination_number": 4.17, "oxygen_bond_angstrom": 1.779, "share_of_its_oxygens_on_Si": 0.29, "share_of_its_oxygens_on_Hf": 0.5}, "Pm": {"effective_coordination_number": 5.49, "oxygen_bond_angstrom": 2.365, "share_of_its_oxygens_on_Si": 0.28, "share_of_its_oxygens_on_Hf": 0.61}}, "Si_O_Si_bridges": 44, "oxygens_on_one_Si": 8, "O_O_bonds": 0}, "structure_from_the_learned_potentials": {"cell_angstrom": [10.5, 10.5, 29.0], "elements": "Si O O O O O O Si O Si O O Si O Si Si O O O O O O O Si O Si Si Si O Si O O Si O Si O O O Si Si O O O O O O Si Si O O O O O O Si Si O O O O O Si Si O O O O Si O Si O Si Hf O O Hf O O Hf Hf Hf O O Hf O O Hf O O O O O O Hf Hf O O Hf O O O O O O O O Hf O O Hf O O Hf Hf O O Hf O O O O O O Hf O Hf O O O Hf O O O Hf Hf Hf Hf O O O O O Hf Hf Ge O Ge Pm O Pm O O O Pm O O O O O Ge O Pm Ge O O O", "tags": "1110101010101110100110010101011000111110100101100001110011010011010000012111122211122211212122121112111211122212212212112221211112122121212122221111111111111111111111", "positions_angstrom": [[7.174, 3.958, 11.679], [3.862, 8.962, 9.517], [9.894, 4.069, 16.085], [4.388, 4.452, 5.976], [2.462, 7.689, 11.423], [7.135, 4.186, 5.909], [1.165, 2.838, 9.554], [8.097, 5.47, 6.285], [7.104, 2.391, 12.115], [2.338, 1.19, 5.721], [6.478, 1.426, 9.68], [5.652, 2.505, 7.354], [5.036, 7.85, 9.531], [7.428, 6.516, 9.802], [5.671, 3.608, 15.634], [0.326, 8.301, 8.346], [8.388, 8.027, 11.662], [5.387, 7.601, 7.954], [7.51, 8.94, 6.887], [6.691, 8.844, 13.454], [4.833, 3.955, 16.948], [2.685, 3.723, 7.689], [7.8, 0.941, 7.478], [1.596, 3.563, 10.968], [9.202, 10.196, 5.332], [6.402, 1.206, 11.251], [0.176, 9.542, 5.663], [3.191, 6.235, 11.237], [9.549, 5.746, 5.584], [3.366, 1.278, 10.987], [6.032, 8.514, 10.654], [5.148, 8.707, 5.692], [6.307, 1.23, 8.126], [0.181, 9.492, 7.278], [2.55, 8.985, 10.442], [5.725, 4.594, 11.906], [9.425, 8.136, 9.17], [3.614, 5.81, 12.739], [7.352, 5.117, 8.99], [5.132, 10.328, 5.948], [8.246, 4.725, 12.617], [1.743, 5.409, 5.748], [5.978, 4.854, 8.19], [2.252, 5.027, 10.683], [0.517, 6.892, 7.556], [3.439, 1.68, 9.398], [5.056, 5.261, 13.257], [0.481, 6.482, 5.982], [0.49, 7.967, 5.196], [2.345, 2.781, 5.263], [3.814, 0.568, 5.403], [7.348, 10.485, 11.72], [1.341, 8.83, 9.429], [0.354, 3.753, 12.004], [2.765, 4.144, 6.118], [6.256, 7.944, 6.624], [7.611, 3.979, 10.115], [5.984, 6.375, 13.863], [8.501, 5.274, 7.86], [4.842, 1.056, 11.62], [6.557, 0.323, 5.286], [7.849, 10.387, 6.216], [7.01, 8.876, 11.895], [2.51, 10.406, 11.221], [1.267, 0.123, 5.091], [4.404, 6.487, 10.177], [5.297, 0.058, 7.574], [2.272, 2.344, 8.434], [1.971, 1.234, 7.304], [5.749, 4.013, 6.8], [7.004, 6.656, 6.005], [8.814, 7.215, 10.322], [10.026, 2.196, 23.474], [2.234, 3.943, 16.342], [7.171, 3.849, 20.286], [0.677, 5.832, 19.798], [7.066, 7.822, 17.017], [3.628, 3.945, 23.9], [2.185, 7.444, 22.378], [4.776, 5.693, 23.466], [3.302, 4.168, 18.156], [2.006, 7.476, 20.193], [4.65, 3.708, 19.632], [10.024, 5.695, 23.482], [6.026, 5.694, 21.882], [6.068, 0.443, 23.848], [0.87, 2.124, 19.823], [2.317, 2.18, 18.414], [8.876, 7.446, 23.909], [4.263, 6.064, 18.878], [8.879, 0.452, 23.908], [9.12, 0.556, 16.472], [8.877, 3.944, 23.904], [4.775, 9.191, 23.472], [0.429, 9.205, 19.833], [0.775, 9.189, 21.897], [9.713, 7.169, 16.634], [8.426, 3.965, 17.482], [7.191, 7.147, 20.084], [0.819, 3.947, 23.847], [9.596, 5.285, 18.706], [1.685, 9.192, 18.251], [9.962, 2.484, 18.378], [3.303, 9.192, 22.084], [2.992, 0.272, 16.689], [9.931, 7.452, 19.975], [10.166, 9.173, 16.282], [8.555, 2.196, 22.085], [0.819, 0.445, 23.847], [7.441, 7.446, 22.375], [5.713, 1.954, 15.289], [3.628, 7.443, 23.899], [10.026, 9.195, 23.484], [6.017, 5.432, 19.766], [8.554, 9.198, 22.098], [3.3, 5.694, 22.083], [8.636, 0.771, 18.54], [0.782, 2.194, 21.891], [4.565, 0.808, 20.262], [1.932, 0.373, 20.267], [0.774, 5.698, 21.895], [3.306, 2.192, 22.09], [6.069, 3.95, 23.847], [5.954, 2.104, 19.693], [3.628, 0.442, 23.903], [3.046, 7.547, 18.3], [10.032, 0.529, 19.97], [7.358, 0.612, 20.07], [1.668, 4.036, 20.136], [7.442, 0.446, 22.38], [8.967, 8.985, 14.78], [8.553, 5.697, 22.094], [6.068, 7.44, 23.843], [8.46, 7.12, 18.513], [7.439, 3.947, 22.375], [3.442, 0.281, 18.838], [4.774, 2.194, 23.479], [4.895, 1.315, 17.806], [6.028, 2.2, 21.896], [10.251, 6.1, 13.699], [0.818, 7.446, 23.856], [6.029, 9.19, 21.89], [2.19, 3.943, 22.374], [2.191, 0.442, 22.376], [5.479, 8.48, 17.035], [9.304, 9.222, 18.282], [2.398, 9.835, 15.22], [7.942, 6.837, 14.69], [1.83, 5.9, 18.042], [1.032, 5.808, 15.674], [0.848, 0.156, 15.088], [7.381, 2.32, 18.029], [7.205, 4.11, 15.728], [0.79, 2.232, 16.296], [9.903, 6.094, 10.77], [7.192, 5.469, 18.086], [4.81, 4.109, 14.348], [5.895, 9.959, 16.131], [2.63, 2.536, 11.708], [4.656, 0.761, 16.075], [4.068, 7.615, 16.477], [7.594, 0.248, 14.536], [9.916, 5.204, 12.281], [4.576, 9.0, 18.535], [3.831, 10.496, 14.452], [1.581, 8.309, 15.599]]}, "structure_after_r2SCAN": {"cell_angstrom": [10.5, 10.5, 29.0], "elements": "Si O O O O O O Si O Si O O Si O Si Si O O O O O O O Si O Si Si Si O Si O O Si O Si O O O Si Si O O O O O O Si Si O O O O O O Si Si O O O O O Si Si O O O O Si O Si O Si Hf O O Hf O O Hf Hf Hf O O Hf O O Hf O O O O O O Hf Hf O O Hf O O O O O O O O Hf O O Hf O O Hf Hf O O Hf O O O O O O Hf O Hf O O O Hf O O O Hf Hf Hf Hf O O O O O Hf Hf Ge O Ge Pm O Pm O O O Pm O O O O O Ge O Pm Ge O O O", "tags": "1110101010101110100110010101011000111110100101100001110011010011010000012111122211122211212122121112111211122212212212112221211112122121212122221111111111111111111111", "positions_angstrom": [[7.112, 3.957, 11.621], [3.753, 8.905, 9.459], [9.777, 3.547, 15.932], [4.388, 4.452, 5.976], [2.472, 7.66, 11.458], [7.135, 4.186, 5.909], [1.103, 2.822, 9.475], [8.097, 5.47, 6.285], [7.086, 2.4, 12.052], [2.338, 1.19, 5.721], [6.459, 1.278, 9.706], [5.652, 2.505, 7.354], [4.951, 7.82, 9.505], [7.408, 6.513, 9.804], [5.555, 3.124, 15.391], [0.326, 8.301, 8.346], [8.381, 8.209, 11.494], [5.387, 7.601, 7.954], [7.51, 8.94, 6.887], [6.585, 8.415, 13.36], [4.69, 3.51, 16.679], [2.685, 3.723, 7.689], [7.8, 0.941, 7.478], [1.48, 3.56, 10.892], [9.202, 10.196, 5.332], [6.311, 1.198, 11.304], [0.176, 9.542, 5.663], [3.143, 6.179, 11.232], [9.549, 5.746, 5.584], [3.277, 1.301, 11.003], [5.946, 8.515, 10.593], [5.148, 8.707, 5.692], [6.307, 1.23, 8.126], [0.181, 9.492, 7.278], [2.506, 8.955, 10.472], [5.67, 4.607, 11.818], [9.362, 8.121, 9.036], [3.547, 5.652, 12.703], [7.351, 5.124, 8.986], [5.132, 10.328, 5.948], [8.138, 4.815, 12.54], [1.743, 5.409, 5.748], [5.978, 4.854, 8.19], [2.149, 5.025, 10.638], [0.517, 6.892, 7.556], [3.413, 1.699, 9.415], [4.944, 5.013, 13.257], [0.481, 6.482, 5.982], [0.49, 7.967, 5.196], [2.345, 2.781, 5.263], [3.814, 0.568, 5.403], [7.08, 10.436, 11.963], [1.238, 8.798, 9.522], [0.166, 3.731, 11.82], [2.765, 4.144, 6.118], [6.256, 7.944, 6.624], [7.608, 3.96, 10.071], [5.775, 5.99, 14.156], [8.501, 5.274, 7.86], [4.745, 1.166, 11.647], [6.557, 0.323, 5.286], [7.849, 10.387, 6.216], [6.906, 8.786, 11.862], [2.48, 10.395, 11.206], [1.267, 0.123, 5.091], [4.334, 6.447, 10.144], [5.297, 0.058, 7.574], [2.272, 2.344, 8.434], [1.971, 1.234, 7.304], [5.749, 4.013, 6.8], [7.004, 6.656, 6.005], [8.789, 7.274, 10.254], [9.902, 1.694, 23.314], [2.068, 3.473, 16.162], [7.053, 3.351, 20.115], [0.556, 5.329, 19.64], [6.933, 7.359, 16.851], [3.504, 3.443, 23.74], [2.061, 6.942, 22.219], [4.652, 5.191, 23.306], [3.193, 3.686, 17.928], [1.886, 6.965, 20.041], [4.543, 3.204, 19.394], [9.9, 5.194, 23.322], [5.902, 5.192, 21.722], [5.944, -0.059, 23.688], [0.745, 1.63, 19.669], [2.148, 1.686, 18.211], [8.752, 6.945, 23.749], [4.144, 5.558, 18.701], [8.755, -0.05, 23.748], [8.957, 0.096, 16.322], [8.753, 3.442, 23.744], [4.65, 8.689, 23.312], [0.302, 8.711, 19.684], [0.651, 8.687, 21.737], [9.522, 6.682, 16.476], [8.276, 3.445, 17.316], [7.066, 6.637, 19.92], [0.695, 3.445, 23.687], [9.487, 4.776, 18.525], [1.565, 8.69, 18.114], [9.833, 1.973, 18.214], [3.179, 8.69, 21.925], [2.858, -0.262, 16.54], [9.815, 6.949, 19.796], [10.03, 8.722, 16.128], [8.431, 1.695, 21.925], [0.695, -0.056, 23.687], [7.317, 6.944, 22.215], [5.562, 1.459, 15.083], [3.503, 6.942, 23.739], [9.902, 8.693, 23.324], [5.895, 4.929, 19.603], [8.43, 8.696, 21.938], [3.176, 5.192, 21.923], [8.508, 0.266, 18.413], [0.658, 1.693, 21.731], [4.441, 0.31, 20.081], [1.81, -0.109, 20.1], [0.65, 5.196, 21.735], [3.182, 1.691, 21.93], [5.944, 3.448, 23.687], [5.825, 1.604, 19.528], [3.504, -0.06, 23.743], [2.93, 7.056, 18.173], [9.908, 0.035, 19.831], [7.234, 0.12, 19.924], [1.541, 3.536, 19.973], [7.318, -0.055, 22.22], [8.813, 8.552, 14.654], [8.429, 5.195, 21.934], [5.943, 6.938, 23.683], [8.332, 6.611, 18.358], [7.315, 3.445, 22.215], [3.311, -0.208, 18.665], [4.65, 1.692, 23.319], [4.721, 0.878, 17.61], [5.904, 1.698, 21.736], [10.172, 5.925, 13.714], [0.694, 6.944, 23.697], [5.904, 8.688, 21.73], [2.066, 3.442, 22.214], [2.067, -0.059, 22.216], [5.318, 7.968, 16.847], [9.188, 8.74, 18.125], [2.235, 9.342, 15.075], [7.83, 6.494, 14.645], [1.695, 5.432, 17.866], [0.767, 5.301, 15.668], [0.708, -0.26, 15.033], [7.24, 1.803, 17.867], [7.102, 3.558, 15.547], [0.669, 1.762, 16.25], [9.886, 6.189, 10.762], [7.064, 4.97, 17.907], [4.748, 3.623, 14.055], [5.719, 9.477, 15.972], [2.468, 2.531, 11.686], [4.48, 0.29, 15.895], [3.886, 7.134, 16.316], [7.408, -0.215, 14.583], [9.838, 5.21, 12.212], [4.463, 8.511, 18.367], [3.653, 10.025, 14.284], [1.384, 7.83, 15.427]]}, "notes_on_the_results": {"known_limit": "Where our DFT code holds a lanthanide's 4f shell in the core, it uses pslibrary's PAW files with an added f projector. That projector was set by agreement with VASP, so a repeat in VASP isn't wholly independent. "}, "run_times": ["melt and quench of 2 cells with the learned potential PET-MAD, 64 runs (166 atoms): 2,229 to 7,440 s each on 4 vCPUs (AMD EPYC, Intel Xeon).", "r²SCAN relaxation in our DFT code, 127 runs (166 atoms): 146 to 2,264 s each on 16 vCPUs (AMD EPYC, Intel Xeon).", "HSE06 single point in our DFT code, 4 runs (166 atoms): 524 to 1,050 s each on 16 vCPUs (AMD EPYC, Intel Xeon)."]}